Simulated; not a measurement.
{"formula": "FePd3Al4", "space_group": "P4/mmm", "property": "Bader charges", "method": {"name": "r²SCAN, with Bader's analysis of the density", "program": "our DFT code", "known_error": "In our tests on over 100 crystals, our DFT code's and VASP's mean charges of an element differed by 0.01 e in the median, and by about 0.3 e at most, in perchlorates, where our DFT code's match a calculation with all the electrons."}, "notes": ["Sites are numbered by element in the order of the structure's list, and are given only where an element's atoms differ by 0.05 e or more.", "A Bader charge is not an oxidation state: in a salt it's usually smaller, and in an alloy it also counts how the atoms share the space.", "Our own script averages the atoms' charges, and gives any maximum of the density on a bond between two like atoms of a non-metal or metalloid to those atoms.", "Electrons between the atoms, as in an electride, count as an atom's unless the density has a maximum there.", "The remaining notes are on the crystal's structure and ground state.", "r²SCAN puts the magnetic metals Cr, Fe and Co too low in energy beside many of their compounds, so one that has been made can seem unstable, most of all where that element is among its competing phases.", "r²SCAN can give a metal moments that are too large, or that the real one lacks, and can choose the wrong order."], "structure": {"cell": {"a": 2.983, "c": 12.272}, "sites": [["Fe", "1a", 0, 0, 0], ["Pd", "1b", 0, 0, 0.5], ["Pd", "2g", 0, 0, 0.2434], ["Al", "2h", 0.5, 0.5, 0.1102], ["Al", "2h", 0.5, 0.5, 0.3716]], "relaxed_in": "r²SCAN", "starting_structure": "a calculated one from the Alexandria database"}, "values": {"mean_charges_e": {"Fe": -1.85, "Pd": -1.75, "Al": 1.78}, "charges_of_unlike_sites_e": {"Pd1": -1.84, "Pd2": -1.7, "Al1": 1.71, "Al2": 1.84}, "mean_basin_volumes_Å3": {"Fe": 18.7, "Pd": 21.4, "Al": 6.6}}, "ground_state": {"method": "r²SCAN", "program": "our DFT code", "energy_above_hull_meV_per_atom": 36, "magnetic_order": "antiferromagnetic"}, "run_times": {"this_property": ["Our DFT code, r²SCAN single point with Bader charges (16 atoms, 392 k-points, spin-polarised): 31 s on 16 vCPUs (AMD EPYC)."]}}